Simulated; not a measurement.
{"formula": "GaTi2V2Se8", "space_group": "Imm2", "property": "refractive index and optical absorption", "method": {"name": "r²SCAN by independent particles, moved to HSE06's gap, without excitons, local fields, phonons or spin–orbit coupling", "program": "dft", "known_error": "We have no test on magnets, and in our tests on 54 other crystals with direct gaps over 1.2 eV, it missed the refractive index measured below the gap by 3% on average."}, "notes": ["HSE06 can open a false gap in a magnetic chalcogenide, pnictide or intermetallic compound of V, Cr, Fe, Co or Ni that is really a metal, or make a real gap far too wide: in one of our tests three times the measured one.", "The onsets share the error of HSE06's gap. In our tests on 44 magnetic insulators of 3d metals, HSE06 missed the measured gap, mostly an edge of absorption, by 0.7 eV on average, and was usually too wide.", "The remaining notes are on the crystal's structure and ground state.", "r²SCAN can choose the wrong magnetic order, or give one to a crystal that really has none."], "caution": "Some of these results are doubtful; see the notes after them.", "values": {"refractive_index_at_long_wavelengths": 3.29, "electronic_permittivity": 10.8, "refractive_index_at_589_nm": 3.59, "refractive_index_at_589_nm_by_polarisation": {"along a": 3.22, "along b": 3.98, "along c": 3.6}, "birefringence_at_long_wavelengths": 0.119, "birefringence_at_589_nm": 0.762, "abbe_number": null, "onset_of_direct_absorption_at_1_per_μm_eV": 1.04, "onset_above_band_gap_eV": 0.11, "onset_of_direct_absorption_at_10_per_μm_eV": 1.8, "direct_absorption_at_589_nm_per_μm": 21, "efficiency_of_an_ideal_solar_cell_0.5_μm_thick_by_direct_absorption_percent": 26.3}, "structure": {"cell": {"a": 7.324, "b": 7.381, "c": 10.476}, "sites": [["Ga", "2a", 0, 0, 0], ["Ti", "4d", 0, 0.2256, 0.3869], ["V", "4c", 0.2158, 0, 0.6044], ["Se", "4c", 0.2477, 0, 0.3639], ["Se", "4c", 0.2613, 0, 0.8563], ["Se", "4d", 0, 0.2604, 0.6186], ["Se", "4d", 0, 0.2759, 0.127]], "relaxed_in": "r²SCAN", "starting_structure": "a guess, made by putting other elements into another crystal's structure, and relaxing or resizing it with learned potentials"}, "ground_state": {"method": "r²SCAN", "program": "dft", "energy_above_hull_meV_per_atom": 0, "magnetic_order": "antiferromagnetic"}, "notes_on_the_results": {"notes": ["Every transition is moved up by 0.68 eV, which makes the least direct gap 1.02 eV, as in HSE06. The band gap in HSE06 is 0.93 eV, and without phonons nothing is absorbed between the two.", "The transition across r²SCAN's least direct gap is weak: its Kane energy 2|p|²/m is 0.02 eV, as a mean over polarisations (0.00 along a, 0.07 along b and 0.00 along c). The first transition at that point whose mean Kane energy is 1 eV or more lies 2.38 eV higher.", "Some polarisation reaches 1 per μm at 1.02 eV, and at 1.19 eV all of them do, a spread of 0.17 eV. By axis, it is first reached at 1.17 eV along a, 1.02 eV along b and 1.19 eV along c.", "Up to 8 eV, the mean ε₂, smoothed by 0.1 eV, has peaks of 9.6 at 3.3 eV and 12 at 4.8 eV.", "Light of 589 nm lies above the direct gap, so the index there is the real part of a complex one, which we haven't tested and which can change fast with the wavelength. The mean index doesn't rise from 656 nm to 486, where it is 4.09 and 3.44, so it has no Abbe number.", "Sunlight (AM1.5G) offers 51.7 mA/cm² above the band gap of 0.93 eV, of which a film 500 nm thick on a mirror, with no reflection at its front, absorbs 44.5 by direct transitions. With only the radiative loss of a perfect absorber with that gap, a film's efficiency would be 26.3%. That is as uncertain as the absorption near the edge.", "The shift exceeds the gap that it corrects, so the strength of the absorption near the edge is uncertain. Where that absorption is strong, the index is uncertain too, even at long wavelengths. In a magnet one shift for all transitions is crude, and those within an ion's own shell, which colour many such crystals, are missing.", "The order of its spins splits polarisations that the given structure makes alike, so the spread of the onsets is unsure, and the birefringence may owe something to that order.", "The remaining notes are on the crystal's structure and ground state.", "Calculated moments can open a gap as narrow as this crystal's in one that is really a metal, as r²SCAN's do in TaSe₂, though a real gap may also be wider."]}, "run_times": {"this_property": ["HSE06 single point with band energies, 2 runs (26 atoms, 15 k-points, bands at 9 k-points, spin-polarised): 1.7 to 1.8 min each on 32 vCPUs (AMD EPYC).", "PBEsol+U single point, 2 runs (26 atoms, 4 k-points, spin-polarised): 11 to 16 s each on 4 vCPUs (AMD EPYC).", "PBEsol+U search for the lowest filling of the orbitals (26 atoms, 4 k-points, spin-polarised, light settings): 2.8 min on 4 vCPUs (AMD EPYC).", "r²SCAN single point with independent-particle optics (26 atoms, 192 k-points, 338 bands, k·p interpolation between the k-points, spin-polarised): 8.7 min on 16 vCPUs (AMD EPYC).", "r²SCAN single point with independent-particle optics (26 atoms, 192 k-points, 1 k-point for the optics, 72 empty bands, spin-polarised): 3.5 min on 16 vCPUs (AMD EPYC).", "Together these used 5.3 vCPU-hours."]}}